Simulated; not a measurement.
{"formula": "PbPdSi(P2O7)2", "space_group": "P2_1/m", "property": "electric field gradients and quadrupole couplings", "method": {"name": "r²SCAN", "program": "dft", "known_error": "In our tests on 74 crystals, 83 quadrupole couplings of various elements lay typically 10% from the measured ones, and within 25% four times in five, though small ones can be far off."}, "notes": ["The gradients are for atoms at rest. Vzz is the tensor's principal value of largest size. A coupling is the size of eQVzz/h, for the isotope's tabulated quadrupole moment Q (Stone, IAEA, INDC(NDS)-0833, 2021). A site's number counts its element's sites in the structure's order.", "Spin–orbit coupling is left out, which can move the gradients at and beside Pb. In our tests it moved some heavy elements' by next to nothing, and Bi's in Bi₂Se₃ by over half.", "We haven't compared a gradient at Pb with measurement, so the known error doesn't cover it.", "The remaining notes are on the crystal's structure and ground state.", "In our tests on compounds of Rh, Ir, Pd, Pt or Au with oxygen or a halogen, the gap in r²SCAN was typically 30 to 50% narrower than HSE06's, which may itself be too wide."], "caution": "Some of these results are doubtful; see the notes after them.", "structure": {"cell": {"a": 4.613, "b": 17.258, "c": 6.457, "beta": 102.1}, "sites": [["Pb", "2e", 0.1152, 0.25, 0.8623], ["Pd", "2e", 0.6236, 0.25, 0.3571], ["Si", "2a", 0, 0, 0], ["P", "4f", 0.1203, 0.1232, 0.3518], ["P", "4f", 0.432, 0.0861, 0.7774], ["O", "4f", 0.0655, 0.5683, 0.8059], ["O", "4f", 0.0677, 0.6702, 0.5247], ["O", "4f", 0.1578, 0.074, 0.872], ["O", "4f", 0.314, 0.1716, 0.236], ["O", "4f", 0.3271, 0.0718, 0.5268], ["O", "4f", 0.3442, 0.522, 0.159], ["O", "4f", 0.4652, 0.6685, 0.1859]], "relaxed_in": "r²SCAN", "starting_structure": "a calculated one from the Materials Project"}, "values": {"sites": {"Pb": {"Vzz_1e21_V_per_m2": -17.6, "asymmetry": 0.71}, "Pd": {"Vzz_1e21_V_per_m2": null}, "Si": {"Vzz_1e21_V_per_m2": 1.1, "asymmetry": 0.16}, "P1": {"Vzz_1e21_V_per_m2": 4.0, "asymmetry": 0.22}, "P2": {"Vzz_1e21_V_per_m2": 4.5, "asymmetry": 0.84}, "O1": {"Vzz_1e21_V_per_m2": 11.8, "asymmetry": 0.25, "Vzz_axis": "at 14° to its shortest bond (to P)", "isotope": "17O", "quadrupole_coupling_size_MHz": 7.29, "highest_NQR_line_MHz": 2.16}, "O2": {"Vzz_1e21_V_per_m2": 10.0, "asymmetry": 0.78, "Vzz_axis": "at 20° to its shortest bond (to P)", "isotope": "17O", "quadrupole_coupling_size_MHz": 6.19, "highest_NQR_line_MHz": 1.7}, "O3": {"Vzz_1e21_V_per_m2": 11.7, "asymmetry": 0.39, "Vzz_axis": "at 14° to its shortest bond (to P)", "isotope": "17O", "quadrupole_coupling_size_MHz": 7.26, "highest_NQR_line_MHz": 2.12}, "O4": {"Vzz_1e21_V_per_m2": 10.2, "asymmetry": 0.68, "Vzz_axis": "at 20° to its shortest bond (to P)", "isotope": "17O", "quadrupole_coupling_size_MHz": 6.33, "highest_NQR_line_MHz": 1.77}, "O5": {"Vzz_1e21_V_per_m2": 13.5, "asymmetry": 0.4, "Vzz_axis": "at 25° to its shortest bond (to P)", "isotope": "17O", "quadrupole_coupling_size_MHz": 8.36, "highest_NQR_line_MHz": 2.43}, "O6": {"Vzz_1e21_V_per_m2": 12.4, "asymmetry": 0.25, "Vzz_axis": "towards a neighbouring P", "isotope": "17O", "quadrupole_coupling_size_MHz": 7.71, "highest_NQR_line_MHz": 2.28}, "O7": {"Vzz_1e21_V_per_m2": 7.75, "asymmetry": 0.53, "Vzz_axis": "towards a neighbouring P", "isotope": "17O", "quadrupole_coupling_size_MHz": 4.8, "highest_NQR_line_MHz": 1.37}}}, "ground_state": {"method": "r²SCAN", "program": "dft", "energy_above_hull_meV_per_atom": 0, "magnetic_order": "none"}, "notes_on_the_results": {"notes": ["In 10²¹ V/m², Vzz comes out as −19.8 (asymmetry 0.09) at Pd. That isn't given as a value, since it's what is left of large parts that cancel, on which our codes have disagreed.", "By Löwdin's projections, O1's p orbital along the axis of Vzz holds 1.51 electrons, and the two across it 1.80 each on average; O5's p orbital along the axis of Vzz holds 1.47 electrons, and the two across it 1.80 each on average; O6's p orbital along the axis of Vzz holds 1.51 electrons, and the two across it 1.81 each on average. These counts move charge from anions to cations, so they compare only between sites with like neighbours, and to about 0.03 electron. In our tests such counts followed large changes of a gradient, but not always those of about 10%.", "Where the asymmetry is near 1, Vzz's sign and axis say little."]}, "run_times": {"this_property": ["r²SCAN single point with electric field gradients (42 atoms, 96 k-points): 22 s on 16 vCPUs (AMD EPYC).", "r²SCAN single point (42 atoms, 96 k-points): 36 s on 16 vCPUs (AMD EPYC).", "Together these used 15 vCPU-minutes."]}}